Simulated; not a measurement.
{"formula": "SrDy2S4", "space_group": "Pnma", "property": "band gap", "method": {"name": "HSE06, without phonons or spin–orbit coupling", "program": "our DFT code", "known_error": "In our tests on six semiconductors with 4f electrons in the core, HSE06's gap was narrower than the measured one, mostly an edge of absorption, by 0.35 eV on average and by up to 0.6."}, "notes": ["Real 4f levels can lie within the gap, and absorb light below it.", "The remaining notes are on the crystal's structure and ground state.", "Dy is calculated as trivalent, with its 4f electrons held in the core, so their moment and levels are left out. Its PAW file is pslibrary's, regenerated with an added f projector that was set by agreement with VASP."], "structure": {"cell": {"a": 12.018, "b": 3.986, "c": 14.331}, "sites": [["Sr", "4c", 0.2421, 0.25, 0.1619], ["Dy", "4c", 0.0674, 0.25, 0.3897], ["Dy", "4c", 0.0813, 0.25, 0.8992], ["S", "4c", 0.0859, 0.25, 0.5783], ["S", "4c", 0.2929, 0.25, 0.8259], ["S", "4c", 0.3704, 0.25, 0.5272], ["S", "4c", 0.4767, 0.25, 0.284]], "relaxed_in": "r²SCAN", "starting_structure": "a calculated one from the Materials Project"}, "values": {"band_gap_eV": 2.69, "gap_type": "direct", "valence_top_at": "Γ", "conduction_bottom_at": "Γ", "least_direct_gap_eV": 2.69}, "ground_state": {"method": "r²SCAN", "program": "our DFT code", "energy_above_hull_meV_per_atom": 0, "band_gap_eV": 2.18, "magnetic_order_without_4f_moments": "none"}, "run_times": {"this_property": ["Our DFT code, HSE06 single point with band energies (28 atoms, 12 k-points, bands at 2 k-points): 2.5 min on 32 vCPUs (AMD EPYC)."]}}